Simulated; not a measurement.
{"formula": "CsAg5Te3", "space_group": "P4_2/mnm", "property": "an insulator's quasiparticle gap, as photoemission measures it", "method": {"name": "G₀W₀, starting from the crystal as relaxed in r²SCAN+rVV10", "program": "dft", "settings": {"start": "HSE06"}, "as_run": ["G₀W₀ from HSE06, by the DFT code, on the structure that r²SCAN+rVV10 relaxed in the DFT code, with the screening's full dependence on frequency and without spin–orbit coupling or phonons."], "by_quantity": ["band gap, least direct gap: G₀W₀ from HSE06"], "in_general": "One step of many-body perturbation theory corrects a starting functional's band edges for screened exchange and correlation. Excitons, phonons and spin–orbit coupling, which usually lower absorption edges, are left out. Started from r²SCAN it averaged 0.1 eV above 24 simple solids' measured gaps, and started from HSE06 0.3, scattering by 0.2. Those tests extrapolated the basis, where this calculation takes the DFT code's correction for it, and their errors needn't hold where compact d or f levels form a band edge. The DFT code calculates the quasiparticle levels. Our own scripts extrapolate them in k-points, apply the DFT code's correction for the incomplete basis, interpolate the corrections onto the crystal's denser bands, and for heavy atoms may estimate spin–orbit coupling from its effect in r²SCAN."}, "notes": ["G₀W₀ from HSE06, by the DFT code, on the structure that r²SCAN+rVV10 relaxed in the DFT code, with the screening's full dependence on frequency and without spin–orbit coupling or phonons."], "caution": "Some of these results are doubtful; see the notes after them.", "structure": {"cell": {"a": 14.619, "c": 4.547}, "sites": [["Cs", "4f", 0.1114, 0.1114, 0], ["Ag", "4g", 0.1802, 0.8198, 0], ["Ag", "8i", 0.0143, 0.3977, 0], ["Ag", "8i", 0.211, 0.415, 0], ["Te", "4f", 0.3998, 0.3998, 0], ["Te", "8i", 0.1765, 0.6146, 0]], "relaxed_in": "r²SCAN+rVV10", "starting_structure": "a measured one from the Crystallography Open Database"}, "values": {"band_gap_by_G₀W₀_from_HSE06_in_eV": 0.77, "least_direct_gap_by_G₀W₀_from_HSE06_in_eV": 0.77, "excess_of_the_least_direct_gap_over_the_band_gap_by_G₀W₀_from_HSE06_in_eV": 0}, "notes_on_the_results": {"notes": ["Band gap by G₀W₀: 0.77 eV, direct, at Γ.", "In HSE06, G₀W₀'s two edge states lie 0.52 eV apart. With bare exact exchange in place of HSE06's exchange and correlation they would lie 5.1 eV apart, so screening takes back 4.4 eV. The quasiparticles' weights Z are 0.76 at the top and 0.77 at the bottom.", "Convergence: 6 k-points, with the screening and the empty bands cut off at 100 eV, give an unconverged 0.57 eV between the final edge states. Extrapolating the mesh, from 3 and 6 points, changes that by +0.03 eV. The DFT code's own correction for the incomplete basis, taken from two further runs on that finer mesh, one without it and one with it and with the program's own choice of bands and screening cutoff, changes those states' separation by +0.17 eV. The numerical error is about ±0.25 eV, mostly from the basis. That error's share from the basis isn't measured for this crystal, but is taken as 40% of the correction, and at least 0.25 eV.", "The compact d levels of Ag converge very slowly with the basis in GW, so where they form a band edge, the gap rests on the DFT code's correction for that basis, and may be off by a few tenths of an eV. Spin–orbit coupling narrows r²SCAN's gap by 0.10 eV."], "on_the_method": {"caveats": ["The compact d levels of Ag converge very slowly with the basis in GW, so where they form a band edge, the gap rests on the DFT code's correction for that basis, and may be off by a few tenths of an eV.", "The numerical error is about ±0.25 eV, mostly from the basis. That error's share from the basis isn't measured for this crystal, but is taken as 40% of the correction, and at least 0.25 eV."], "uncertainty_of_the_calculation": {"band gap": "0.25 eV"}}}, "run_times": {"this_calculation": ["G₀W₀@HSE06 quasiparticle energies with their ground state (36 atoms, 3 k-points, 2,511 bands, 100 eV screening cutoff): 2.7 min on 16 vCPUs (AMD EPYC).", "G₀W₀@HSE06 quasiparticle energies with their ground state (36 atoms, 6 k-points, 2,511 bands, 100 eV screening cutoff): 3.0 min on 60 vCPUs (AMD EPYC).", "G₀W₀@HSE06 quasiparticle energies without the basis correction, with their ground state (36 atoms, 6 k-points, 2,511 bands, 100 eV screening cutoff): 4.0 min on 16 vCPUs (Intel Xeon).", "G₀W₀@HSE06 quasiparticle energies with the basis correction, with their ground state (36 atoms, 6 k-points, 1,540 bands, 101 eV screening cutoff): 3.1 min on 16 vCPUs (Intel Xeon).", "r²SCAN+rVV10 single point with band energies (36 atoms, 32 k-points, bands at 2 k-points): 28 s on 16 vCPUs (Intel Xeon).", "r²SCAN single point (36 atoms, 12 k-points): 41 s on 4 vCPUs (AMD EPYC).", "r²SCAN single point (36 atoms, 40 k-points): 25 s on 16 vCPUs (AMD EPYC).", "r²SCAN single point with band energies, 3 runs (36 atoms): from 27 s (32 k-points, bands at 3 k-points) to 40 s (32 k-points, bands at 33 k-points) on 16 vCPUs, summing to 95 s.", "r²SCAN+SOC single point with band energies, 2 runs (36 atoms, 16 k-points): 84 s (bands at 8 k-points) and 3.1 min (with a search for the band edges over many further k-points) on 16 vCPUs (AMD EPYC).", "Together these used 7.5 vCPU-hours."]}}